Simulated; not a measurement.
{"formula": "Ca2MgTeO6", "space_group": "C2/m", "property": "lattice thermal conductivity", "of": {"temperature_K": 300}, "method": {"name": "harmonic phonons by finite displacements in r²SCAN", "program": "Our DFT code for the forces and phonopy 4.13 for the interpolation, with our own scripts for the force constants and sums", "known_error": "In our tests of r²SCAN, 11 of 136 crystals with a measured structure had an imaginary mode, and in 7 crystals whose lowest mode was at 20i to 73i cm⁻¹, VASP's lay within 9 cm⁻¹ of it."}, "notes": ["Wavevectors q are in the reciprocal axes of the conventional cell.", "The values leave out spin–orbit coupling.", "The remaining notes are on the crystal's structure and ground state.", "The gap in r²SCAN is typically 20 to 30% too narrow, by our tests."], "caution": "Some of these results are doubtful; see the notes after them.", "values": {"conductivity_W_per_m_K": null}, "structure": {"cell": {"a": 9.478, "b": 5.489, "c": 5.502, "beta": 125.11}, "sites": [["Ca", "4i", 0.249, 0, 0.7338], ["Mg", "2a", 0, 0, 0], ["Te", "2d", 0, 0.5, 0.5], ["O", "4i", 0.2618, 0, 0.1683], ["O", "8j", 0.0517, 0.2562, 0.3126]], "relaxed_in": "r²SCAN", "starting_structure": "a calculated one, made by putting other elements into a structure from the Materials Project or the Crystallography Open Database and relaxing it with the learned potential PET-OMat"}, "ground_state": {"method": "r²SCAN", "program": "our DFT code", "energy_above_hull_meV_per_atom": 19, "magnetic_order": "none"}, "notes_on_the_results": {"notes": ["No conductivity was calculated, since the Boltzmann equation needs every phonon to be real.", "There are imaginary modes at 1 of the 6 wavevectors that were calculated. The lowest calculated mode is 123i cm⁻¹ at the zone-boundary point q = (1, 0, 0). It has 63% of its kinetic energy on O and 37% on Ca. O moves furthest. So the crystal would distort at 0 K, unless zero-point motion prevents it. Heat can make such a structure stable, which harmonic phonons can't show.", "The remaining notes are on the crystal's structure and ground state.", "The crystal lies 19 meV per atom above another structure of this formula, one from Alexandria in space group P2_1/c."]}, "run_times": {"this_property": ["Our DFT code, r²SCAN single point, 85 runs: from 8 s (10 atoms, 128 k-points) to 20 s (20 atoms, 64 k-points) on 4 vCPUs (AMD EPYC), summing to 23 min.", "Our DFT code, r²SCAN DFPT permittivity and Born charges with their ground state (10 atoms, 72 k-points, further k-points of its own for the field's response): 10 s on 16 vCPUs (Intel Xeon).", "phonopy, phonon spectrum and thermal properties from given force constants (10 atoms): 6 s on 4 vCPUs (AMD EPYC).", "phonopy, phonon density of states from given force constants (10 atoms): 4 s on 4 vCPUs (AMD EPYC).", "Together these used 95 vCPU-minutes."]}}